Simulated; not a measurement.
{"material": "amorphous SiO₂/largely crystalline HfO₂ with an oxide layer of 50% Ba and 50% Sc", "family": "dipole layers between amorphous silica and largely crystalline hafnia", "design": {"dopant": "Sc", "codopant": "Ba", "share": 50}, "added_cations_1e14_per_cm2": {"Ba": 3.63, "Sc": 3.63}, "method": "Learned potentials made this structure. NEP89 quenched the two films, and PET-MAD relaxed them, and then, with every mass set to 25 u, melted the middle of the stack at 5000 K, held it at 3200 K for 4.5 ps, cooled it to 1400 K in 9 ps and then to 100 K, and relaxed it. r²SCAN at 500 eV (PAW, Γ point, dipole correction) then relaxed it for up to 12 steps, towards 0.12 eV/Å. Atoms tagged 0 stayed where the potentials put them, and those tagged 2 moved as one body. The undoped stacks' and crystalline oxides' values were calculated beforehand in the DFT code, with the same PAW files. A threshold shift is the vacuum step of a blank, which is the same stack with a layer of HfO₂, less this stack's.", "check_against_measurements": "This method missed its check: for six elements, differences between mean shifts were 0.32 V off, where 0.25 was allowed and predicting no change gives 0.44. That supports a large change's direction, and not its size. The other quantities are unchecked. No measured shift was compared for Ba. Measured with Sc alone, in other stacks: −0.05 V for a whole film of its oxide, with fixed charge taken out (Adachi et al., ECS Transactions 11(4), 157, 2007).", "limits": "There is no silicon channel, gate metal or fixed charge, and the layer was put at the interface by hand. The potentials have no explicit long-range electrostatics. PET-MAD's energies favour large dipoles more than r²SCAN's do, so it probably exaggerates differences between layers. The slab's free faces can set its gap. The melt's height is fixed by an assumed volume for each oxide, which the added thickness mostly repeats.", "note": "This is one small glass. Its step scatters from glass to glass by 0.6 to 1.2 V, depending on the layer, so only the mean of many is a prediction. A state's shares are as the DFT code divides it among the atoms, and another division would give other shares.", "zero_of_the_shifts": "The blank only adds HfO₂ to HfO₂, which should shift nothing, yet its vacuum step lies 0.26 ± 0.05 V from that of the stack with no layer, for an unknown cause. So the zero of these shifts is unsure by about that much, and those from the blank were mostly more negative than the measured ones.", "threshold_shift_of_all_cells_V": {"mean": -0.88, "standard_error": 0.081, "cells": 128, "mean_from_the_stack_with_no_layer": -0.615}, "r2SCAN": {"vacuum_step_hafnia_less_silica_eV": -0.747, "slab_gap_eV": 4.016, "highest_filled_state_shares": {"Si": 0.0, "O": 0.92, "Hf": 0.04, "Ba": 0.04, "Sc": 0.0}, "lowest_empty_state_shares": {"Si": 0.0, "O": 0.39, "Hf": 0.61, "Ba": 0.0, "Sc": 0.0}, "threshold_shift_V": -0.657, "largest_force_left_eV_per_angstrom": 0.057, "dopants": {"Ba": {"effective_coordination_number": 5.53, "oxygen_bond_angstrom": 2.716, "share_of_its_oxygens_on_Si": 0.35, "share_of_its_oxygens_on_Hf": 0.65}, "Sc": {"effective_coordination_number": 4.91, "oxygen_bond_angstrom": 2.084, "share_of_its_oxygens_on_Si": 0.29, "share_of_its_oxygens_on_Hf": 0.65}}, "Si_O_Si_bridges": 45, "oxygens_on_one_Si": 6, "O_O_bonds": 0}, "structure_from_the_learned_potentials": {"cell_angstrom": [10.5, 10.5, 29.0], "elements": "Si O Si O O Si Si O Si O O O O Si O Si O O O O Si O Si O O Si Si Si O O O O Si O O Si O O O Si O O O Si O Si O O O O O O O Si Si O O O O O O O Si Si Si O Si O O Si O O O Hf O O O Hf Hf O Hf O O O O O O O O O O Hf O O O Hf O O O Hf O O O O O Hf O O O Hf O Hf O Hf Hf O Hf O O O O O Hf Hf O Hf Hf O O O Hf O Hf Hf O O Hf O O O Hf O Hf Hf O O Ba O Ba O O O Ba Sc Sc Sc O O O Ba Sc O", "tags": "000011000110111111111010000111101010110101001101010011001110000000001100122111212212122122211111112122112221221221221211122211112212211221222111111111111111111111", "positions_angstrom": [[4.75, 7.036, 8.577], [2.42, 5.132, 5.831], [0.911, 1.338, 6.096], [9.968, 1.146, 5.327], [8.195, 0.632, 11.941], [7.228, 5.578, 9.267], [4.015, 5.354, 6.209], [6.361, 6.863, 8.787], [9.177, 10.267, 5.76], [10.096, 7.444, 9.544], [5.542, 0.716, 11.78], [8.077, 5.046, 7.93], [0.52, 2.236, 14.777], [4.184, 0.583, 10.896], [6.14, 4.716, 10.164], [1.054, 6.93, 13.043], [2.614, 4.297, 10.373], [10.376, 6.398, 11.992], [4.53, 0.686, 9.318], [1.874, 8.82, 9.64], [1.61, 4.825, 9.236], [4.184, 5.686, 7.818], [2.928, 8.307, 10.775], [8.884, 2.545, 8.042], [4.571, 6.675, 5.421], [6.017, 2.934, 6.184], [1.333, 4.062, 6.425], [6.944, 1.404, 11.319], [2.251, 7.557, 12.048], [6.704, 5.199, 12.92], [3.584, 9.665, 11.385], [9.097, 10.41, 7.4], [0.363, 2.718, 13.225], [2.568, 8.235, 5.44], [1.879, 3.337, 12.777], [8.727, 3.839, 7.068], [10.046, 9.392, 11.832], [7.009, 1.278, 9.697], [7.56, 3.459, 5.979], [9.88, 6.133, 10.483], [10.188, 4.301, 6.431], [6.952, 2.932, 11.794], [1.618, 2.688, 5.59], [0.97, 7.788, 8.793], [1.828, 6.382, 8.847], [9.768, 0.377, 11.424], [4.386, 8.223, 7.517], [9.604, 3.699, 13.158], [6.209, 0.022, 7.436], [9.811, 0.76, 9.833], [0.701, 8.116, 7.258], [10.209, 9.089, 5.239], [0.094, 4.811, 9.85], [3.01, 3.355, 11.604], [6.171, 10.5, 5.806], [0.667, 1.459, 7.696], [8.279, 5.97, 10.452], [3.179, 1.789, 11.232], [4.094, 7.419, 10.033], [5.818, 1.536, 5.344], [7.659, 10.104, 5.23], [1.819, 3.884, 7.946], [4.148, 8.184, 5.894], [5.887, 1.155, 8.545], [1.2, 8.951, 5.954], [4.926, 4.071, 5.791], [9.696, 1.158, 8.286], [5.078, 9.391, 5.304], [3.866, 5.982, 18.011], [6.046, 4.294, 11.762], [1.77, 10.483, 5.966], [5.759, 2.565, 7.754], [1.609, 7.833, 20.118], [4.341, 2.542, 23.346], [0.341, 9.546, 21.758], [4.357, 0.76, 19.442], [4.977, 0.862, 16.328], [5.508, 9.479, 19.517], [7.007, 7.792, 22.243], [1.657, 9.65, 18.096], [4.344, 6.04, 23.345], [3.198, 0.792, 23.768], [1.304, 6.292, 18.109], [5.64, 7.79, 23.715], [9.244, 2.879, 18.446], [0.343, 6.044, 21.757], [5.591, 9.544, 21.759], [2.358, 7.756, 16.222], [0.388, 4.292, 23.712], [8.117, 2.542, 21.954], [8.119, 6.042, 21.952], [2.625, 4.414, 18.298], [9.615, 0.565, 19.489], [0.28, 7.886, 14.113], [2.547, 0.496, 15.744], [5.382, 6.031, 19.569], [8.501, 0.882, 16.502], [1.562, 0.809, 20.202], [8.447, 4.292, 23.765], [0.14, 6.279, 19.684], [5.588, 2.543, 21.759], [3.199, 7.793, 23.767], [1.282, 2.163, 17.891], [4.297, 7.806, 19.772], [0.338, 2.541, 21.755], [9.593, 2.541, 23.342], [3.197, 4.293, 23.77], [6.624, 2.543, 14.518], [5.639, 4.291, 23.715], [9.595, 9.541, 23.346], [4.241, 9.299, 17.76], [9.592, 6.041, 23.343], [0.391, 0.793, 23.714], [7.961, 1.018, 18.458], [1.756, 4.292, 22.242], [2.869, 9.543, 21.955], [3.245, 0.702, 17.587], [5.591, 6.042, 21.758], [9.602, 8.09, 19.511], [9.021, 5.69, 18.803], [1.213, 4.275, 19.906], [8.449, 0.794, 23.77], [4.343, 9.542, 23.344], [7.006, 0.792, 22.244], [6.798, 7.719, 20.067], [0.488, 9.589, 19.699], [8.117, 7.584, 18.169], [6.647, 6.119, 17.905], [2.866, 2.543, 21.957], [2.87, 6.041, 21.955], [5.25, 2.616, 19.576], [5.639, 0.794, 23.717], [1.756, 0.791, 22.24], [2.852, 7.825, 18.231], [4.1, 4.296, 19.866], [8.118, 9.542, 21.961], [1.758, 7.792, 22.241], [6.775, 0.829, 20.128], [8.449, 7.789, 23.769], [0.39, 7.793, 23.714], [7.005, 4.292, 22.241], [6.693, 4.305, 20.012], [6.732, 0.863, 15.499], [0.317, 2.324, 19.608], [7.151, 9.55, 18.18], [6.62, 2.531, 18.047], [0.23, 9.969, 15.688], [0.198, 1.45, 12.22], [8.251, 8.224, 13.058], [1.503, 4.412, 16.478], [9.408, 7.646, 16.684], [1.662, 5.842, 14.05], [3.462, 2.986, 15.044], [10.431, 3.144, 16.481], [7.909, 3.959, 14.138], [7.758, 4.322, 18.019], [6.652, 9.735, 14.458], [3.791, 2.802, 17.805], [8.686, 4.188, 16.052], [4.078, 9.128, 14.862], [0.899, 6.518, 15.878], [4.461, 3.908, 12.149]]}, "structure_after_r2SCAN": {"cell_angstrom": [10.5, 10.5, 29.0], "elements": "Si O Si O O Si Si O Si O O O O Si O Si O O O O Si O Si O O Si Si Si O O O O Si O O Si O O O Si O O O Si O Si O O O O O O O Si Si O O O O O O O Si Si Si O Si O O Si O O O Hf O O O Hf Hf O Hf O O O O O O O O O O Hf O O O Hf O O O Hf O O O O O Hf O O O Hf O Hf O Hf Hf O Hf O O O O O Hf Hf O Hf Hf O O O Hf O Hf Hf O O Hf O O O Hf O Hf Hf O O Ba O Ba O O O Ba Sc Sc Sc O O O Ba Sc O", "tags": "000011000110111111111010000111101010110101001101010011001110000000001100122111212212122122211111112122112221221221221211122211112212211221222111111111111111111111", "positions_angstrom": [[4.75, 7.036, 8.577], [2.42, 5.132, 5.831], [0.911, 1.338, 6.096], [9.968, 1.146, 5.327], [8.257, 0.701, 11.935], [7.235, 5.582, 9.254], [4.015, 5.354, 6.209], [6.361, 6.863, 8.787], [9.177, 10.267, 5.76], [10.095, 7.418, 9.518], [5.567, 0.781, 11.768], [8.077, 5.046, 7.93], [0.635, 2.26, 14.61], [4.217, 0.615, 10.872], [6.125, 4.736, 10.118], [1.165, 6.902, 12.932], [2.722, 4.379, 10.308], [10.436, 6.379, 11.942], [4.543, 0.653, 9.293], [1.884, 8.851, 9.592], [1.645, 4.848, 9.217], [4.184, 5.686, 7.818], [2.957, 8.36, 10.715], [8.884, 2.545, 8.042], [4.571, 6.675, 5.421], [6.017, 2.934, 6.184], [1.333, 4.062, 6.425], [6.996, 1.425, 11.295], [2.316, 7.545, 11.938], [6.763, 5.225, 12.857], [3.599, 9.707, 11.366], [9.097, 10.41, 7.4], [0.469, 2.711, 13.067], [2.568, 8.235, 5.44], [1.946, 3.372, 12.654], [8.727, 3.839, 7.068], [10.04, 9.361, 11.801], [7.026, 1.253, 9.676], [7.56, 3.459, 5.979], [9.899, 6.103, 10.456], [10.188, 4.301, 6.431], [7.023, 2.975, 11.682], [1.618, 2.688, 5.59], [0.97, 7.788, 8.793], [1.85, 6.403, 8.827], [9.798, 0.352, 11.402], [4.386, 8.223, 7.517], [9.712, 3.681, 12.912], [6.209, 0.022, 7.436], [9.817, 0.737, 9.813], [0.701, 8.116, 7.258], [10.209, 9.089, 5.239], [0.133, 4.794, 9.823], [3.086, 3.403, 11.518], [6.171, 10.5, 5.806], [0.667, 1.459, 7.696], [8.3, 5.932, 10.436], [3.229, 1.845, 11.128], [4.131, 7.463, 10.017], [5.818, 1.536, 5.344], [7.659, 10.104, 5.23], [1.819, 3.884, 7.946], [4.148, 8.184, 5.894], [5.887, 1.155, 8.545], [1.2, 8.951, 5.954], [4.926, 4.071, 5.791], [9.696, 1.158, 8.286], [5.078, 9.391, 5.304], [4.169, 6.084, 17.728], [6.1, 4.313, 11.71], [1.77, 10.483, 5.966], [5.759, 2.565, 7.754], [1.916, 7.943, 19.822], [4.664, 2.643, 23.046], [0.664, 9.646, 21.458], [4.657, 0.852, 19.16], [5.231, 0.933, 16.111], [5.806, 9.581, 19.218], [7.33, 7.893, 21.943], [1.935, 9.741, 17.792], [4.667, 6.141, 23.045], [3.521, 0.893, 23.468], [1.594, 6.393, 17.847], [5.963, 7.891, 23.415], [9.531, 2.979, 18.199], [0.666, 6.145, 21.457], [5.914, 9.645, 21.459], [2.63, 7.828, 15.958], [0.711, 4.392, 23.412], [8.44, 2.643, 21.654], [8.442, 6.143, 21.652], [2.928, 4.532, 18.039], [9.917, 0.663, 19.231], [0.454, 7.884, 13.996], [2.827, 0.626, 15.475], [5.68, 6.133, 19.289], [8.798, 0.951, 16.253], [1.888, 0.901, 19.898], [8.77, 4.393, 23.465], [0.422, 6.388, 19.405], [5.912, 2.644, 21.459], [3.522, 7.894, 23.467], [1.539, 2.18, 17.603], [4.605, 7.901, 19.497], [0.661, 2.642, 21.455], [9.916, 2.642, 23.042], [3.52, 4.394, 23.47], [6.816, 2.544, 14.33], [5.962, 4.392, 23.415], [9.919, 9.642, 23.046], [4.514, 9.387, 17.486], [9.915, 6.142, 23.042], [0.714, 0.894, 23.414], [8.28, 1.132, 18.197], [2.079, 4.393, 21.942], [3.192, 9.644, 21.655], [3.481, 0.788, 17.344], [5.915, 6.142, 21.458], [9.914, 8.199, 19.182], [9.304, 5.788, 18.543], [1.519, 4.367, 19.615], [8.773, 0.895, 23.47], [4.666, 9.643, 23.044], [7.329, 0.893, 21.944], [7.114, 7.818, 19.771], [0.789, 9.69, 19.409], [8.39, 7.68, 17.895], [6.925, 6.222, 17.615], [3.19, 2.644, 21.657], [3.193, 6.142, 21.655], [5.544, 2.709, 19.282], [5.962, 0.895, 23.417], [2.079, 0.892, 21.94], [3.148, 7.921, 17.954], [4.407, 4.405, 19.594], [8.441, 9.643, 21.661], [2.081, 7.893, 21.941], [7.075, 0.924, 19.832], [8.772, 7.89, 23.469], [0.713, 7.894, 23.413], [7.328, 4.393, 21.941], [6.998, 4.4, 19.712], [6.984, 0.876, 15.326], [0.624, 2.408, 19.33], [7.435, 9.652, 17.875], [6.913, 2.62, 17.754], [0.51, 10.087, 15.387], [0.321, 1.383, 12.14], [8.411, 8.068, 13.169], [1.756, 4.474, 16.28], [9.657, 7.678, 16.396], [1.796, 5.801, 13.892], [3.768, 3.06, 14.832], [10.681, 3.222, 16.284], [8.078, 3.972, 13.972], [8.035, 4.425, 17.76], [6.869, 9.732, 14.316], [4.056, 2.894, 17.556], [8.924, 4.272, 15.811], [4.318, 9.211, 14.613], [1.121, 6.589, 15.709], [4.53, 3.916, 12.11]]}, "run_times": ["melt and quench of 2 cells with the learned potential PET-MAD, 64 runs (162 atoms): 1,989 to 7,762 s each on 4 vCPUs (AMD EPYC, Intel Xeon).", "r²SCAN relaxation, 128 runs (162 atoms): 109 to 644 s each on 16 vCPUs (AMD EPYC, Intel Xeon).", "HSE06 single point, 4 runs (162 atoms): 524 to 730 s each on 16 vCPUs (AMD EPYC)."]}